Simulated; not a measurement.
{"formula": "NaSbS2", "space_group": "C2/c", "property": "point defect", "of": {"defect": "S vacancy"}, "method": {"name": "HSE06 supercell at one k-point, with the atoms held where r²SCAN left them after a search in PBEsol, and corrected for its size", "program": "VASP 6.6.1, with our DFT code for the band gap and the permittivities, and pydefect 0.10.1 for the correction", "known_error": "Seven anion vacancies' levels were 0.5 eV from measured ones on average."}, "notes": ["The remaining notes are on the crystal's structure and ground state.", "The gap in r²SCAN is typically 20 to 30% too narrow, by our tests."], "caution": "Some of these results are doubtful; see the notes after them.", "structure": {"cell": {"a": 8.285, "b": 8.328, "c": 6.863, "beta": 124.58}, "sites": [["Na", "4e", 0, 0.1343, 0.25], ["Sb", "4e", 0, 0.6015, 0.25], ["S", "8f", 0.2213, 0.4114, 0.2407]], "relaxed_in": "r²SCAN", "starting_structure": "a measured one from the Crystallography Open Database"}, "values": {"host_band_gap_eV": 1.57, "stable_charges": null, "transition_levels": [{"charges": "+2/0", "above_valence_band_eV": 0.39, "below_conduction_band_eV": 1.19}]}, "ground_state": {"method": "r²SCAN", "program": "our DFT code", "energy_above_hull_meV_per_atom": 0, "magnetic_order": "none"}, "notes_on_the_results": {"notes": ["Charges from +2 to 0 were calculated, in a supercell of 48 atoms whose images lie 10.8 Å apart. There, at one mean-value k-point, away from Γ, VASP relaxed eight defect structures with PBEsol, and then, with r²SCAN, the best at each charge that the defect held. A relaxation stops, often at its first step in the second functional, once it is predicted to gain under 4 meV more in the first or 8 meV in the second, and that gain is counted. One that runs out of steps may have up to 50 meV left. The size correction (after Kumagai and Oba) uses a static permittivity of 9 to 54 by axis. Of two sites it is on the one that is lowest at a charge of +2, by 0.05 eV in PBEsol. Its other charges were started only there, and on another site its levels may differ.", "VASP then ran HSE06 on three of the defect's structures and on the perfect cell, with the atoms held. Those are the states that were stable in r²SCAN or might become so, and the hybrid hasn't tested any other charge. The valence-band top is the perfect cell's highest level, moved by r²SCAN's step from its k-point to the true top, and the gap of 1.6 eV is HSE06's by our DFT code. These values leave out spin–orbit coupling, which narrows the ground state's gap by 0.05 eV.", "The study in r²SCAN has these doubts. A separate search, for the crystal's doping limits, found this defect lower, with a formation energy at the valence-band top of 3.31 eV at a charge of −2. So which charges are stable isn't settled, nor is any level or energy that this undercuts. With the Fermi level at the conduction-band bottom, Sb on S's site and a distant vacancy of Sb together cost 1.7 eV less, so there this vacancy may turn into such a pair. The hybrid ran only on its structures, so a level beside a charge of −2 isn't settled here either.", "As the Fermi level rises through the gap, the defect's charge seems to go from +2 to 0. (+2/0) lies 0.39 eV above the valence-band top and 1.19 eV below the conduction-band bottom. It takes more than one electron at once, but there the charge +1 lies 0.05 eV higher, so near that a negative U isn't shown. No negative state was found to be stable in the gap.", "Counting from the valence-band top, the study from r²SCAN's energies, in the same gap, has (+2/0) at 0.31 eV.", "At a charge of +2, its 2 nearest Sb (at first 2.45 to 2.78 Å away) move by 0.2 to 0.5 Å outwards, and its 3 nearest Na (at first 2.92 to 2.97 Å away) move about 0.2 Å outwards. At a charge of 0, its 2 nearest Sb (at first 2.45 to 2.78 Å away) move about 0.3 Å inwards, and its 3 nearest Na (at first 2.92 to 2.97 Å away) move about 0.2 Å outwards.", "No run was made at a negative charge, since the search stops where PBEsol shows no level of the defect's own for more electrons, so such a state isn't ruled out.", "The remaining notes are on the crystal's structure and ground state.", "The crystal's relaxation began in space group P-1 with 8 atoms in the primitive cell, and ended within 0.03 Å of the higher symmetry of space group C2/c."]}, "run_times": {"this_property": ["Our DFT code, r²SCAN single point, 2 runs (8 atoms): 5 s (4×4×4 k-mesh) and 21 s (240 k-points) on 4 vCPUs (Intel Xeon 6975P-C).", "Our DFT code, r²SCAN single point with band energies, 2 runs (8 atoms): 7 s (100 k-points, bands at 4 k-points) and 15 s (4×4×4 k-mesh, bands at 198 k-points) on 4 vCPUs (Intel Xeon 6975P-C).", "Our DFT code, HSE06 single point with band energies (8 atoms, 100 k-points, bands at 2 k-points): 1.7 min on 16 vCPUs (AMD EPYC).", "Our DFT code, r²SCAN DFPT Γ-point phonons, permittivity and Born charges with their ground state (8 atoms, 150 k-points, 448-point k-mesh for the density and further k-points of its own for the field's response): 2.0 min on 16 vCPUs (AMD EPYC).", "pydefect, finite-size charge corrections, 9 runs: 2 to 3 s each on 4 vCPUs (AMD EPYC), summing to 19 s.", "Its runs, timed or not, include those on the perfect crystal, and the semilocal search for the defect's structures."]}}